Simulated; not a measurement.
{"formula": "Mg3N2", "space_group": "R-3c", "property": "relaxed structure and formation energy", "method": {"name": "r²SCAN", "program": "dft", "known_error": "On compounds other than oxides and halides in our tests, it missed measured formation enthalpies by 0.06 eV per atom and volumes by 1.6% on average. Its competing phases and elements may have used one too. Put on one zero, their energies agreed within 0.13 meV per atom in nine of ten, but about one magnetic run in fifty ended in another state."}, "notes": ["A learned potential took the relaxation's first steps, and DFT finished it. No distortion of lower symmetry was looked for, except any that an order of spins or orbitals brings, so the crystal may be unstable against one.", "The hull is built from a list of measured and predicted phases of these elements, in the same method. Most of those were relaxed by a learned potential and then loosely by DFT, which in a few left the potential's cell as it was.", "The formation energy is relative to hcp Mg and N₂ molecules.", "The gap in r²SCAN is typically 20 to 30% too narrow, by our tests."], "values": {"formation_energy_eV_per_atom": -0.866, "energy_above_hull_meV_per_atom": 56, "cohesive_energy_eV_per_atom": 3.81, "band_gap_eV": 1.82, "gap_is_direct": true, "least_direct_gap_eV": 1.82, "density_g_per_cm3": 2.8, "volume_Å3_per_atom": 11.96, "magnetic_order": "none", "dimensions_of_bonding": 3, "is_polar": false, "nearest_neighbours_Å": {"Mg–N": 2.09}, "neighbours": {"Mg": "4 N (2 at 2.09 and 2 at 2.20 Å) [MgN₄, with angles of 86, 95, 118 and 132°]", "N": "6 Mg (3 at 2.09 and 3 at 2.20 Å)"}, "shortest_distances_of_other_pairs_Å": {"Mg–Mg": 2.79}, "lowest_mixture_of_other_formulas": [{"formula": "Mg2N", "space_group": "R-3m", "share_of_atoms": 0.9, "formation_energy_eV_per_atom": -0.616, "structure_is_by_analogy": true}, {"formula": "N2", "space_group": "Pa-3", "share_of_atoms": 0.1, "formation_energy_eV_per_atom": -0.016, "structure_is_from": "the Materials Project"}], "energy_above_that_mixture_meV_per_atom": -309}, "measured": ["Measured on Mg3N2 (Ia-3): band gap 2.8 eV.", "Measured on Mg3N2 (anti-bixbyite, Ia-3): band gap 2.8 eV.", "Measured on Mg3N2 (Ia-3): cohesive energy 442.96 kcal/mol (enthalpy of atomisation at 298.15 K).", "Measured on Mg3N2 (Ia-3): cohesive energy 439.58 kcal/mol (0 K).", "Measured on Mg3N2 (body-centred cubic, Ia-3): density 2.71 g/cm³.", "Measured on Mg3N2 (Mn2O3 type, Ia-3): density 2.712 g/cm³.", "Measured on Mg3N2 (Ia-3): formation enthalpy -110.7 kcal/mol (from heat of explosion of lead azide-metal powder mixtures, explosion calorimetry).", "Measured on Mg3N2 (Ia-3): formation enthalpy -460.7 kJ/mol (298 K).", "Measured on Mg3N2 (Ia-3): formation enthalpy -0.99894 eV/atom (298 K)."], "structure": {"cell": {"a": 5.386, "c": 14.277}, "sites": [["Mg", "18e", 0.2988, 0, 0.25], ["N", "12c", 0, 0, 0.1449]], "relaxed_in": "r²SCAN", "before_relaxation": {"source": "a calculated one from the Alexandria database", "space_group": "R-3c", "cell": {"a": 5.438, "c": 14.39}, "sites": [["Mg", "18e", 0.2998, 0, 0.25], ["N", "12c", 0, 0, 0.1451]]}}, "notes_on_the_results": {"notes": ["Through its 4 N, Mg shares edges with 4 Mg, and corners with 12 Mg (Mg–N–Mg 90 to 161°).", "The crystal lies 56 meV per atom above another structure of this formula, one from the Materials Project in space group Ia-3. That structure has a formation energy of −0.922 eV per atom and 12.2 Å³ per atom, and is listed with 40 atoms in its primitive cell. On its own mesh of k-points, that structure's gap is 2.2 eV in r²SCAN. The Materials Project or the COD lists a sample in that space group.", "The relaxed crystal is itself among the listed phases, one built by analogy with a form of Ca₃N₂.", "No moments survive from a start with parallel spins.", "The band gap is direct, at Γ."]}, "run_times": {"relaxation_and_ground_state": ["r²SCAN single point, 2 runs (10 atoms): 4 s (108 k-points, spin-polarised) and 6 s (7×7×7 k-mesh) on 4 vCPUs (AMD EPYC).", "r²SCAN relaxation (10 atoms, 108 k-points, 5 steps): 7 s on 4 vCPUs (AMD EPYC).", "r²SCAN single point with band energies, 2 runs (10 atoms, 108 k-points): 5 s (bands at 4 k-points) and 7 s (bands at 65 k-points) on 4 vCPUs (AMD EPYC).", "Together these used 1.9 vCPU-minutes."]}}